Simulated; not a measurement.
{"formula": "Ti2ZnGa3", "space_group": "Cmmm", "property": "plasma frequency and Fermi velocity", "method": {"name": "r²SCAN", "program": "The DFT code and BoltzTraP2 26.3.1", "known_error": "In our tests on 28 metals, its plasma frequencies missed the measured ones by 13% in the median and were mostly too high, most of all in the magnets Fe and FeSn, at 1.7 and 2.6 times the measured."}, "notes": ["BoltzTraP2 interpolated the bands from 375 irreducible k-points. The sums over the Fermi surface are at 300 K, without spin–orbit coupling. The plasma frequency is Drude's, unscreened. All electrons are taken to have one mean free path λ, which isn't calculated. Correlations that make electrons heavier are left out."], "values": {"plasma_frequency_eV": 4.45, "rms_fermi_velocity_1e5_m_per_s": 5.22, "resistivity_times_mean_free_path_1e-16_ohm_m2": 13.5, "lowest_plasma_frequency_eV": 3.78, "highest_plasma_frequency_eV": 5.2, "resistivity_times_mean_free_path_along_best_axis_1e-16_ohm_m2": 9.89, "resistivity_times_mean_free_path_along_worst_axis_1e-16_ohm_m2": 18.0}, "structure": {"cell": {"a": 3.792, "b": 12.101, "c": 3.967}, "sites": [["Ti", "4i", 0, 0.3421, 0], ["Zn", "2c", 0.5, 0, 0.5], ["Ga", "2a", 0, 0, 0], ["Ga", "4j", 0, 0.1731, 0.5]], "relaxed_in": "r²SCAN", "starting_structure": "a calculated one from the Alexandria database"}, "ground_state": {"method": "r²SCAN", "program": "dft", "energy_above_hull_meV_per_atom": 0, "magnetic_order": "none"}, "notes_on_the_results": {"notes": ["The plasma frequency is 5.20 eV along a, 4.25 along b and 3.78 along c, with a root mean square of 4.45. On their own k-mesh, these sums have 0.42 states per eV and atom at the Fermi level.", "The resistivity times λ is 9.89 × 10⁻¹⁶ Ω m² along a, 15.4 along b and 18.0 along c, with a harmonic mean of 13.5."]}, "run_times": {"this_property": ["r²SCAN single point with band energies, 2 runs (6 atoms, 480 k-points): 17 s (bands at 149 k-points) and 21 s (bands at 320 k-points) on 4 vCPUs (AMD EPYC).", "r²SCAN single point with band energies (6 atoms, 480 k-points, bands at 375 k-points): 8 s on 16 vCPUs (AMD EPYC).", "BoltzTraP2, band interpolation and Boltzmann transport, 2 runs (6 atoms, 4 bands): 5 s (375 irreducible k-points) and 6 s (149 irreducible k-points) on 4 vCPUs (AMD EPYC).", "Together these used 5.4 vCPU-minutes."]}}